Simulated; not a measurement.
{"formula": "Sr2LaSbO6", "space_group": "R-3", "property": "Mössbauer parameters", "of": {"nucleus": "121Sb"}, "method": {"name": "r²SCAN", "program": "dft", "known_error": "In our tests its isomer shifts missed 16 measured ones by 0.5 mm/s on average, and its quadrupole couplings missed 83 measured ones of various elements, three of them Sb's, by 10% in the median."}, "notes": ["The parameters are for atoms at rest. Velocities are for the γ ray of 37.13 keV. The coupling is eQVzz, for the ground level's tabulated quadrupole moment Q of −543 mb (Stone, IAEA, INDC(NDS)-0833, 2021).", "The isomer shift is against InSb, from the density at the nucleus by a straight line that is fitted to the measured shifts of 16 sites. In our tests that line put InSb itself at +0.47 mm/s, and not at zero. How well it ranks similar crystals hasn't been tested.", "Spin–orbit coupling is left out, which can move the gradients at and beside Sb. In our tests it moved some heavy elements' by next to nothing, and Bi's in Bi₂Se₃ by over half.", "The remaining notes are on the crystal's structure and ground state.", "The gap in r²SCAN is typically 20 to 30% too narrow, by our tests."], "caution": "The crystal's structure or ground state is in some doubt; see the notes after the results.", "structure": {"cell": {"a": 6.062, "c": 14.357}, "sites": [["Sr", "6c", 0, 0, 0.2623], ["La", "3a", 0, 0, 0], ["Sb", "3b", 0, 0, 0.5], ["O", "18f", 0.0404, 0.433, 0.2475]], "relaxed_in": "r²SCAN", "starting_structure": "a calculated one from the Open Quantum Materials Database"}, "values": {"sites": {"Sb": {"isomer_shift_mm_per_s": 8.1, "quadrupole_coupling_mm_per_s": 0.28, "Vzz_1e21_V_per_m2": -0.63, "asymmetry": 0, "Vzz_axis": "along c"}}}, "ground_state": {"method": "r²SCAN", "program": "dft", "energy_above_hull_meV_per_atom": 12, "magnetic_order": "none"}, "notes_on_the_results": {"notes": ["By Löwdin's projections, Sb's valence shell holds 0.95 s and 1.79 p electrons, of which the p orbital along the axis of Vzz holds 0.60 electrons, and the two across it 0.60 each on average. These counts move charge from anions to cations, so they compare only between sites with like neighbours, and to about 0.03 electron. In our tests an imbalance of under 0.2 electron followed the gradient poorly. In a few test crystals an s electron was worth about −19 mm/s of shift, and a p electron +1.", "The remaining notes are on the crystal's structure and ground state.", "The crystal lies 12 meV per atom above another structure of this formula, one from the Materials Project in space group P2_1/c."]}, "run_times": {"this_property": ["r²SCAN single point with electric field gradients (10 atoms, 7×7×7 k-mesh): 14 s on 4 vCPUs (AMD EPYC).", "r²SCAN single point (10 atoms, 7×7×7 k-mesh): 16 s on 4 vCPUs (AMD EPYC).", "Together these used 2.0 vCPU-minutes."]}}